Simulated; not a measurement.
{"formula": "Y2O3", "space_group": "P-3m1", "property": "point defect", "of": {"defect": "C on O's site", "site": ["O", "1a", 0, 0, 0]}, "method": {"name": "HSE06 supercell at one k-point, with the atoms held where r²SCAN left them after a search in PBEsol, and corrected for its size", "program": "VASP 6.6.1, with our DFT code for the band gap and the permittivities, and pydefect 0.10.1 for the correction", "known_error": "Only two deep acceptors' levels were checked, which were 0.06 and 0.13 eV deeper than measured."}, "notes": ["The remaining notes are on the crystal's structure and ground state.", "The gap in r²SCAN is typically 20 to 30% too narrow, by our tests."], "caution": "Some of these results are doubtful; see the notes after them.", "values": {"host_band_gap_eV": 5.75, "stable_charges": [4, 3, 2, 1, -1, -2], "further_charges_may_be_stable": true, "transition_levels": [{"charges": "+4/+3", "above_valence_band_eV": 2.58, "below_conduction_band_eV": 3.16}, {"charges": "+3/+2", "above_valence_band_eV": 2.64, "below_conduction_band_eV": 3.11}, {"charges": "+2/+1", "above_valence_band_eV": 2.7, "below_conduction_band_eV": 3.04}, {"charges": "+1/-1", "above_valence_band_eV": 2.85, "below_conduction_band_eV": 2.9}, {"charges": "-1/-2", "above_valence_band_eV": 3.5, "below_conduction_band_eV": 2.25}]}, "structure": {"cell": {"a": 3.656, "c": 5.847}, "sites": [["Y", "2d", "1/3", "2/3", 0.2492], ["O", "1a", 0, 0, 0], ["O", "2d", "1/3", "2/3", 0.6467]], "relaxed_in": "r²SCAN", "starting_structure": "a calculated one from the Open Quantum Materials Database"}, "ground_state": {"method": "r²SCAN", "program": "our DFT code", "energy_above_hull_meV_per_atom": 55, "magnetic_order": "none"}, "notes_on_the_results": {"notes": ["Charges from +4 to −2 were calculated, in a supercell of 70 atoms whose images lie 9.7 Å apart. There, at one mean-value k-point, away from Γ, VASP relaxed 27 defect structures with PBEsol, and then, with r²SCAN, the best at each charge that the defect held. A relaxation stops, often at its first step in the second functional, once it is predicted to gain under 4 meV more in the first or 8 meV in the second, and that gain is counted. One that runs out of steps may have up to 50 meV left. The size correction (after Kumagai and Oba) uses a static permittivity of 18.7 to 19.1 by axis. Of two sites it is on the one that is lowest at a charge of −2, by 1.11 eV in PBEsol. Its other charges were started only there, and on another site its levels may differ.", "VASP then ran HSE06 on eight of the defect's structures and on the perfect cell, with the atoms held. Those are the states that were stable in r²SCAN or might become so, and the hybrid hasn't tested any other charge. The valence-band top is the perfect cell's highest level, moved by r²SCAN's step from its k-point to the true top, and the gap of 5.7 eV is HSE06's by our DFT code.", "As the Fermi level rises through the gap, the defect's charge goes from +4 to +3, then +2, then +1, then −1, then −2. (+4/+3) lies 2.58 eV above the valence-band top and 3.16 eV below the conduction-band bottom. (+3/+2) lies 2.64 eV above the valence-band top and 3.11 eV below the conduction-band bottom. (+2/+1) lies 2.70 eV above the valence-band top and 3.04 eV below the conduction-band bottom. (+1/−1) lies 2.85 eV above the valence-band top and 2.90 eV below the conduction-band bottom. It takes more than one electron at once (negative U), and there the charge 0 lies 0.11 eV higher. (−1/−2) lies 3.50 eV above the valence-band top and 2.25 eV below the conduction-band bottom.", "Counting from the valence-band top, the study from r²SCAN's energies, in the same gap, has (+4/+2) at 2.42 eV; (+2/+1) at 2.70 eV; (+1/0) at 2.71 eV; (0/−1) at 2.73 eV; (−1/−2) at 3.55 eV.", "At a charge of −2, it has 6 Y at 2.49 Å and 6 O at 3.05 Å, where O had 6 Y at 2.56 Å and 6 O at 2.95 Å. At a charge of −1, with one unpaired electron and 58% of the atoms' spin on one C, it has 6 Y at 2.55 Å and 6 O at 3.01 Å, where O had 6 Y at 2.56 Å and 6 O at 2.95 Å. At a charge of +1, with one unpaired electron and 54% of the atoms' spin on one C, it has 6 O at 1.45 to 3.02 Å and 6 Y at 2.58 to 2.68 Å, where O had 6 Y at 2.56 Å and 6 O at 2.95 Å, and one O atom has moved 1.5 Å towards the defect's site. At a charge of +2, with two unpaired electrons and 52% of the atoms' spin on one C, it has 6 O at 1.34 to 2.93 Å and 4 Y at 2.57 to 2.72 Å, where O had 6 Y at 2.56 Å and 6 O at 2.95 Å (of which 2 Y are now 2.80 Å away), and one O atom has moved 1.8 Å towards the defect's site. At a charge of +3, with one unpaired electron and 52% of the atoms' spin on one C, it has 6 O at 1.39 to 3.02 Å and 5 Y at 2.56 to 2.76 Å, where O had 6 Y at 2.56 Å and 6 O at 2.95 Å (of which 1 Y is now 2.81 Å away), and 2 O atoms have moved 1.5 to 1.7 Å towards the defect's site.", "No charge more positive than +4 was calculated, though it may reach one, so a level may be missing. Each charge's spin was chosen at a k-point that splits degenerate levels, and in PBEsol unless another came close there, so a higher one may be the true one. Only the nearest neighbours are listed, so longer bonds may be left out.", "The charges +3 and +2 are stable by 0.03 eV at most, which is within this method's error, so they may not all be stable. HSE06 often makes so wide a gap too narrow, by a few tenths of an eV or, in the widest, by over 2 eV, so levels may lie further from one edge or both than is given, and one just inside the true gap may be missed.", "The remaining notes are on the crystal's structure and ground state.", "The crystal lies 55 meV per atom above another structure of this formula, a measured one (COD 1513300) in space group Ia-3."]}, "run_times": {"this_property": ["Our DFT code, r²SCAN single point (5 atoms, 196 k-points): 2 s on 4 vCPUs (AMD EPYC 9R45).", "Our DFT code, HSE06 single point with band energies (5 atoms, 100 k-points, bands at 2 k-points): 12 s on 16 vCPUs (AMD EPYC).", "Our DFT code, r²SCAN single point with band energies (5 atoms, 320 k-points, bands at 4 k-points): 6 s on 4 vCPUs (AMD EPYC).", "Our DFT code, r²SCAN DFPT Γ-point phonons, permittivity and Born charges with their ground state (5 atoms, 196 k-points, further k-points of its own for the field's response): 24 s on 4 vCPUs (Intel Xeon Platinum 8175M).", "pydefect, finite-size charge corrections, 42 runs: 2 to 4 s each on 4 vCPUs, summing to 99 s.", "Its runs, timed or not, include those on the perfect crystal, and the semilocal search for the defect's structures."]}}